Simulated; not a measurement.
{"formula": "AgBeCl3", "space_group": "P2_1/c", "property": "Bader charges", "method": {"name": "r²SCAN+rVV10, with Bader's analysis of the density", "program": "our DFT code", "known_error": "In our tests on over 100 crystals, our DFT code's and VASP's mean charges of an element differed by 0.01 e in the median, and by about 0.3 e at most, in perchlorates, where our DFT code's match a calculation with all the electrons."}, "notes": ["Sites are numbered by element in the order of the structure's list, and are given only where an element's atoms differ by 0.05 e or more.", "A Bader charge is not an oxidation state: in a salt it's usually smaller, and in an alloy it also counts how the atoms share the space.", "Our own script averages the atoms' charges, and gives any maximum of the density on a bond between two like atoms of a non-metal or metalloid to those atoms.", "The remaining notes are on the crystal's structure and ground state.", "r²SCAN+rVV10 puts Cu's and Ag's filled d levels too high, so such a compound's gap is typically 1 to 2 eV too narrow, and can close."], "values": {"mean_charges_e": {"Ag": 0.62, "Be": 1.72, "Cl": -0.78}, "charges_of_unlike_sites_e": {"Cl1": -0.73, "Cl2": -0.85, "Cl3": -0.77}, "mean_basin_volumes_Å3": {"Ag": 21.4, "Be": 1.8, "Cl": 29.2}}, "structure": {"cell": {"a": 6.329, "b": 6.771, "c": 11.264, "beta": 113.25}, "sites": [["Ag", "4e", 0.2101, 0.1153, 0.2456], ["Be", "4e", 0.3743, 0.6001, 0.3889], ["Cl", "4e", 0.1533, 0.6877, 0.8834], ["Cl", "4e", 0.2951, 0.1492, 0.9743], ["Cl", "4e", 0.3756, 0.5377, 0.2186]], "relaxed_in": "r²SCAN+rVV10", "starting_structure": "a calculated one from the Alexandria database"}, "ground_state": {"method": "r²SCAN+rVV10", "program": "our DFT code", "energy_above_hull_meV_per_atom": 38, "magnetic_order": "none"}, "run_times": {"this_property": ["Our DFT code, r²SCAN+rVV10 single point with Bader charges (20 atoms, 90 k-points): 18 s on 16 vCPUs (Intel Xeon)."]}}